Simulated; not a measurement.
{"formula": "Ni8Rh", "space_group": "I4/mmm", "property": "magnetocrystalline anisotropy and orbital moments", "method": {"name": "r²SCAN with spin–orbit coupling, in the projected form, by second variation, summed by tetrahedra, without the spins' canting", "program": "dft", "known_error": "On 20 ferromagnetic metals in our tests, given their measured structures and orders, it had the measured easy direction for 16 and the anisotropy constant within a factor of two for 10, but another order can reverse its sign. r²SCAN has no unique form for spins that can tilt. On 60 random magnets with small cells, in the DFT code but with smearing, older PAW data and coarser k-meshes, the spin–orbit part in its multicollinear form, which we trust less, differed from the projected form's by a median of 21%, and had the other sign for 6."}, "notes": ["The anisotropy field is 2K/M, the magnetic hardness is √(K/μ₀M²), and the bound on the energy product is for a coercivity as large as that field.", "The anisotropy is for 0 K, and includes the dipolar energy. We haven't tested the orbital moments against measurements.", "An element's sites are numbered as they come in the structure.", "The remaining notes are on the crystal's structure and ground state.", "r²SCAN can give a metal moments that are too large, or that the real one lacks, and can choose the wrong order."], "caution": "The crystal's structure or ground state is in some doubt; see the notes after the results.", "structure": {"cell": {"a": 7.483, "c": 3.526}, "sites": [["Ni", "8h", 0.3306, 0.3306, 0], ["Ni", "8i", 0.3358, 0, 0], ["Rh", "2a", 0, 0, 0]], "relaxed_in": "r²SCAN", "starting_structure": "a calculated one from the Alexandria database"}, "values": {"anisotropy_constant_MJ_per_m3": 0.37, "anisotropy_energy_meV_per_magnetic_atom": 0.025, "easy_axis": "c", "direction_is_clear_of_the_k_point_error": true, "anisotropy_field_T": 1.1, "magnetic_hardness_parameter": 0.81, "bound_on_the_energy_product_kJ_per_m3": 139, "spin_magnetisation_T": 0.83, "orbital_moments_μB": {"spins along c": {"Ni1": 0.057, "Ni2": 0.052, "Rh": 0.071}, "spins along a": {"Ni1": 0.052, "Ni2": 0.057, "Rh": 0.068}}}, "ground_state": {"method": "r²SCAN", "program": "dft", "energy_above_hull_meV_per_atom": 6, "magnetic_order": "ferromagnetic"}, "notes_on_the_results": {"notes": ["Spin–orbit coupling is added to the collinear state by second variation. In r²SCAN the spin moments within atomic spheres are Ni1 0.85, Ni2 0.86, Rh 0.85 μB. The magnetic atoms are taken to be those of Ni1, Ni2 and Rh.", "The easy axis is c. Spins at right angles to it, along a, cost 0.0251 meV per magnetic atom more, so K = 0.367 MJ/m³, to within about 0.068 from the k-points and how they are summed.", "In meV per magnetic atom, the energy along a less that along c is made of +0.0158 from spin–orbit coupling in second variation with smearing, +0.0093 from removing the smearing and +0.0000 from the dipolar fields between the atoms (without a sample's shape). Half the change in each element's spin–orbit energy is Ni +0.0015, Rh +0.0127. That splits what two elements cause together equally between them, and would add up to the first part if second order were exact. The shares leave out what removing the smearing adds, so they are at best a rough guide to which element causes the anisotropy.", "Orbital moments are means over a site's atoms, projected on orthogonalised (Löwdin) atomic orbitals, in second variation, and positive where parallel to the atom's spin.", "The dipolar part is summed over the spin density of the run without spin–orbit coupling. It leaves out each atom's field on itself, taking an atom to be all the points that lie nearest to it.", "In its projected form, r²SCAN sees the spin density only along the direction that is being tested, so a tilt of the spins away from that direction has no exchange field. Symmetry lets the spins cant when they lie along some of these directions. The projected form leaves out the energy of that canting, which can exceed the whole anisotropy, and reverse its sign.", "The finest k-mesh has 10,125 points. The directions' energies are summed on it by tetrahedra, which have no smearing but converge more slowly with the k-mesh. The density, the spin and orbital moments and the elements' shares have a Gaussian smearing of 0.1 eV. The PAW data and the cutoff, of 528 eV, are the defaults of the DFT code.", "The remaining notes are on the crystal's structure and ground state.", "The ground state leaves out spin–orbit coupling, which is strong on Rh, and can change or remove the moments, and with them the order and any gap."]}, "run_times": {"this_property": ["r²SCAN single point (9 atoms, 375 k-points, spin-polarised): 23 s on 4 vCPUs (Intel Xeon).", "NumPy and SciPy, dipolar sum over the spin density: 6 s on 4 vCPUs (Intel Xeon).", "r²SCAN single point with force-theorem magnetic anisotropy, continued from the converged state, 2 runs (9 atoms, 375 k-points, spin-polarised): 4.0 min (3,000-point k-mesh for the non-self-consistent bands) and 9.2 min (10,125-point k-mesh for the non-self-consistent bands) on 4 vCPUs (Intel Xeon).", "Together these used 55 vCPU-minutes."]}}